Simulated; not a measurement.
{"formula": "Ag2ZnSn", "space_group": "P4/mmm", "property": "orbital make-up of the electronic states", "method": {"name": "r²SCAN, with Löwdin's projections of the states", "program": "our DFT code", "known_error": "In our tests on 61 crystals, our DFT code and VASP agreed within 0.05 eV on a centre and 1 point on a share nine times in ten, but another choice of orbitals often changes a share by 10 to 60% of itself, and typically moves a centre by 0.1 eV, or by 0.3 for an early metal's d and 0.7 for a metal's p."}, "notes": ["Our DFT code projects the states on free atoms' orbitals, made orthogonal by Löwdin's method, and our own script averages over energy, so counts and shares are approximate.", "A shell's centre is the mean energy of the middle 80% of its filled states, over all its element's atoms, and its marks are the means around their 10% and 90% points. Its count includes its share of the bonds, so a formally empty shell has one too.", "In our tests against measurement (in arXiv:1505.05245 and arXiv:2007.11150), r²SCAN put the d states of Zn and Cd 1.6 to 3.2 eV too high.", "Energies are from the Fermi level, and states are counted down to −12 eV, or −17 for Zn 3d, Sn 5s and Sn 5p. A shell may have gaps between its marks, so its centre is a mean and needn't be a level. Weight in a distant band can pull a mark far out, and the centre too.", "Densities of states are of both spins, and are converged to about 5%, except beside narrow peaks and in dips. Those at the Fermi level are averaged over about 0.1 eV, so beside a steep edge they take in its tail.", "These states are calculated without spin–orbit coupling, which would split Sn 5p.", "The remaining notes are on the crystal's structure and ground state.", "r²SCAN puts grey tin, the reference for Sn, about 0.1 eV per atom too far below white tin, the metal (against the real difference in Mehl et al., arXiv:2010.07168). So a metal's formation energy can be about 0.1 eV too high for each Sn atom, as our fit to measured intermetallics also finds, with a wide scatter. That changes its energy above the hull only where elemental Sn is a competing phase."], "caution": "Some of these results are doubtful; see the notes after them.", "structure": {"cell": {"a": 2.985, "c": 8.478}, "sites": [["Ag", "2g", 0, 0, 0.2085], ["Zn", "1c", 0.5, 0.5, 0], ["Sn", "1d", 0.5, 0.5, 0.5]], "relaxed_in": "r²SCAN", "starting_structure": "a calculated one from the Alexandria database"}, "values": {"filled_shells": {"Ag 4d": {"electrons_per_atom": 9.9, "centre_eV": -5.11, "lower_mark_eV": -6.2, "upper_mark_eV": -4.2}, "Zn 3d": {"electrons_per_atom": 10.0, "centre_eV": -7.75, "lower_mark_eV": -8.0, "upper_mark_eV": -7.0}, "Sn 5s": {"electrons_per_atom": 1.6, "centre_eV": -7.08, "lower_mark_eV": -10.5, "upper_mark_eV": -1.7}, "Sn 5p": {"electrons_per_atom": 2.8, "centre_eV": -3.61, "lower_mark_eV": -8.2, "upper_mark_eV": -0.7}}, "states_at_the_fermi_level_per_eV_per_atom": 0.32, "mean_states_per_eV_per_atom_in_ranges_from_the_fermi_level": {"−1.5 to 0 eV": 0.31, "−0.3 to 0 eV": 0.31, "0 to 0.3 eV": 0.32, "0 to 1.5 eV": 0.3}, "shares_at_the_fermi_level_percent": {"Sn 5p": 30, "Sn 5s": 7, "Ag 4d": 7, "the rest": 56}, "states_at_the_fermi_level_per_eV_per_atom_of_its_element": {"Ag 4d": 0.043, "Zn 3d": 0.006, "Sn 5s": 0.092, "Sn 5p": 0.38}}, "ground_state": {"method": "r²SCAN", "program": "our DFT code", "energy_above_hull_meV_per_atom": 122, "magnetic_order": "none"}, "notes_on_the_results": {"notes": ["Within 1.5 eV of the Fermi level the density of states, per eV and atom and averaged over about 0.1 eV, is highest (0.37) at +1.00 eV. Within 1.5 eV of the Fermi level it is lowest (0.25) at +0.55 eV.", "The rest of the states lies in shells that aren't named, such as most elements' outer s, or in no orbital, as between the atoms. At the Fermi level it is so large that the named shells are a poor description. Most metals' empty p shells aren't projected on, so their neighbours' counts and shares take in part of that weight.", "The remaining notes are on the crystal's structure and ground state.", "The crystal's relaxation moved far from the starting structure."]}, "run_times": {"this_property": ["Our DFT code, r²SCAN single point with density of states (4 atoms, 720 k-points, 3,872-point k-mesh for the density of states): 17 s on 4 vCPUs (AMD EPYC)."]}}